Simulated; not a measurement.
{"formula": "CsXeF7", "space_group": "P2_13", "property": "Pockels effect", "method": {"name": "r²SCAN perturbation theory for χ⁽²⁾, the Raman tensors, the Born charges and the vibrations at Γ, in a clamped cell at 0 K and at low optical frequency", "program": "The DFT code, with our own scripts for combining those by Veithen, Gonze and Ghosez's formula", "known_error": "In our tests on ten bulk crystals with gaps over 1.5 eV in r²SCAN, a main entry was typically 16% from the measured one and 0.6 to 1.3 times it, but three or four times off against films of AlN and GaN, and other entries were rougher."}, "notes": ["r is in Voigt's notation, with x, y and z along a, b and c. Symmetry gives the entries that aren't listed, and all change sign in the inverted crystal.", "Each largest value is over all polarisations of the light and directions of the field. The field's sense, which isn't given, is the one that makes r positive, and its parts' signs follow that.", "A field E changes the refractive index n by −n³rE/2.", "A direction in square brackets is a lattice vector's.", "The values leave out spin–orbit coupling.", "The remaining notes are on the crystal's structure and ground state.", "The gap of a halide in r²SCAN is typically 25 to 35% too narrow, by our tests.", "With spin–orbit coupling a gap in r²SCAN is usually too narrow, so it needn't be nearer the real one than the gap without."], "caution": "The crystal's structure or ground state is in some doubt; see the notes after the results.", "structure": {"cell": {"a": 8.523}, "sites": [["Cs", "4a", 0.1008, 0.1008, 0.1008], ["Xe", "4a", 0.4024, 0.4024, 0.4024], ["F", "4a", 0.5432, 0.5432, 0.5432], ["F", "12b", 0.0868, 0.8208, 0.8464], ["F", "12b", 0.1082, 0.6986, 0.113]], "relaxed_in": "r²SCAN", "starting_structure": "a calculated one from the Materials Project"}, "values": {"largest_r_pm_per_V": 1.5, "largest_n3r_pm_per_V": 5.69, "largest_n3r_over_the_permittivity_along_the_field_pm_per_V": 0.87, "of_the_largest_r": {"light_polarised": "along [111]", "field": "along [111]", "electrons_part_pm_per_V": 0.24, "ions_part_pm_per_V": 1.26, "clamped_permittivity_along_the_field": 6.57, "vibrations_that_give_most": [{"frequency_cm-1": 45, "part_pm_per_V": 0.83, "kinetic_energy": "52% on F, 32% on Xe and 15% on Cs"}, {"frequency_cm-1": 61, "part_pm_per_V": 0.61, "kinetic_energy": "47% on F, 38% on Cs and 15% on Xe"}, {"frequency_cm-1": 43, "part_pm_per_V": 0.41, "kinetic_energy": "65% on Cs and 32% on F"}]}, "r_pm_per_V": {"r41": -1.3}, "electrons_parts_pm_per_V": {"r41": -0.21}, "ions_parts_pm_per_V": {"r41": -1.09}, "refractive_index": 1.56}, "ground_state": {"method": "r²SCAN", "program": "dft", "energy_above_hull_meV_per_atom": 0, "magnetic_order": "none"}, "notes_on_the_results": {"notes": ["The electrons' response keeps r²SCAN's own gap, which is about 4.0 eV on its k-mesh, though a mesh can miss the band edges. The cell is clamped, as above its acoustic resonances, so the part that a piezoelectric strain adds is left out.", "An assumed error of 0.06 eV/Å² in the force constants could change the largest r by about 0.42 pm/V.", "The product n³r is largest for about the same light and field as r.", "The ratio of n³r to the clamped permittivity along the field is largest for about the same light and field as r.", "The remaining notes are on the crystal's structure and ground state.", "The ground state's band edges weren't searched for again with spin–orbit coupling, so its gap with that may be too wide."]}, "run_times": {"this_property": ["r²SCAN DFPT Raman tensors and χ⁽²⁾ with their ground state (36 atoms, 2×2×2 k-mesh, further k-points of its own for the field's response): 95 s on 16 vCPUs (Intel Xeon).", "r²SCAN DFPT Γ-point phonons, permittivity and Born charges with their ground state (36 atoms, 3×3×3 k-mesh, further k-points of its own for the field's response): 4.2 min on 16 vCPUs (Intel Xeon).", "Together these used 92 vCPU-minutes."]}}